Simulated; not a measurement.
{"formula": "Pd4CuSb", "space_group": "Cmmm", "property": "Mössbauer parameters", "of": {"nucleus": "121Sb"}, "method": {"name": "r²SCAN", "program": "dft", "known_error": "In our tests its isomer shifts missed 16 measured ones by 0.5 mm/s on average, and its quadrupole couplings missed 83 measured ones of various elements, three of them Sb's, by 10% in the median."}, "notes": ["The parameters are for atoms at rest. Velocities are for the γ ray of 37.13 keV. The coupling is eQVzz, for the ground level's tabulated quadrupole moment Q of −543 mb (Stone, IAEA, INDC(NDS)-0833, 2021).", "The isomer shift is against InSb, from the density at the nucleus by a straight line that is fitted to the measured shifts of 16 sites. In our tests that line put InSb itself at +0.47 mm/s, and not at zero. How well it ranks similar crystals hasn't been tested.", "Spin–orbit coupling is left out, which can move the gradients at and beside Sb. In our tests it moved some heavy elements' by next to nothing, and Bi's in Bi₂Se₃ by over half.", "Where the asymmetry is near 1, the signs and Vzz's axis say little."], "caution": "Some of these results are doubtful; see the notes after them.", "values": {"sites": {"Sb": {"isomer_shift_mm_per_s": 2.02, "quadrupole_coupling_mm_per_s": 0.46, "Vzz_1e21_V_per_m2": -1.06, "asymmetry": 0.91, "Vzz_axis": "along c"}}}, "structure": {"cell": {"a": 4.333, "b": 9.854, "c": 4.31}, "sites": [["Pd", "4i", 0, 0.3434, 0], ["Pd", "4j", 0, 0.1566, 0.5], ["Cu", "2a", 0, 0, 0], ["Sb", "2c", 0.5, 0, 0.5]], "relaxed_in": "r²SCAN", "starting_structure": "a calculated one from the Alexandria database"}, "ground_state": {"method": "r²SCAN", "program": "dft", "energy_above_hull_meV_per_atom": 30, "magnetic_order": "none"}, "notes_on_the_results": {"notes": ["At Sb, a coarser mesh of k-points changes the quadrupole coupling by 0.06 mm/s.", "By Löwdin's projections, Sb's valence shell holds 1.53 s and 3.29 p electrons, of which the p orbital along the axis of Vzz holds 1.11 electrons, and the two across it 1.09 each on average. These counts move charge from anions to cations, so they compare only between sites with like neighbours, and to about 0.03 electron. In our tests an imbalance of under 0.2 electron followed the gradient poorly. In a few test crystals an s electron was worth about −19 mm/s of shift, and a p electron +1."]}, "run_times": {"this_property": ["r²SCAN single point with electric field gradients (6 atoms, 4,500 k-points): 21 s on 16 vCPUs (AMD EPYC).", "r²SCAN single point with electric field gradients (6 atoms, 2,048 k-points): 38 s on 4 vCPUs (AMD EPYC).", "r²SCAN single point (6 atoms, 900 k-points): 34 s on 4 vCPUs (AMD EPYC).", "Together these used 10 vCPU-minutes."]}}